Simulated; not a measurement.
{"formula": "CsTiPS5", "space_group": "P-1", "property": "electric field gradients and quadrupole couplings", "method": {"name": "r²SCAN+rVV10", "program": "dft", "known_error": "In our tests on 74 crystals, 83 quadrupole couplings of various elements lay typically 10% from the measured ones, and within 25% four times in five, though small ones can be far off."}, "notes": ["The gradients are for atoms at rest. Vzz is the tensor's principal value of largest size. A coupling is the size of eQVzz/h, for the isotope's tabulated quadrupole moment Q (Stone, IAEA, INDC(NDS)-0833, 2021). A site's number counts its element's sites in the structure's order.", "The remaining notes are on the crystal's structure and ground state.", "The gap in r²SCAN+rVV10 is typically 20 to 30% too narrow, by our tests."], "caution": "Some of these results are doubtful; see the notes after them.", "values": {"sites": {"Cs": {"Vzz_1e21_V_per_m2": -3.64, "asymmetry": 0.78, "isotope": "133Cs", "quadrupole_coupling_size_MHz": 0.302, "highest_NQR_line_MHz": 0.061}, "Ti": {"Vzz_1e21_V_per_m2": -2.3, "asymmetry": 0.68, "Vzz_axis": "at 60° to its shortest bond (to S)", "isotope": "49Ti", "quadrupole_coupling_size_MHz": 13.7, "highest_NQR_line_MHz": 2.8}, "P": {"Vzz_1e21_V_per_m2": -2.58, "asymmetry": 0.56}, "S1": {"Vzz_1e21_V_per_m2": 13.7, "asymmetry": 0.29, "isotope": "33S", "quadrupole_coupling_size_MHz": 23.1, "highest_NQR_line_MHz": 11.7}, "S2": {"Vzz_1e21_V_per_m2": 1.56, "asymmetry": 0.92, "isotope": "33S", "quadrupole_coupling_size_MHz": 2.62, "highest_NQR_line_MHz": 1.48}, "S3": {"Vzz_1e21_V_per_m2": 17.9, "asymmetry": 0.05, "isotope": "33S", "quadrupole_coupling_size_MHz": 30.1, "highest_NQR_line_MHz": 15.1}, "S4": {"Vzz_1e21_V_per_m2": 15.6, "asymmetry": 0.32, "isotope": "33S", "quadrupole_coupling_size_MHz": 26.1, "highest_NQR_line_MHz": 13.3}, "S5": {"Vzz_1e21_V_per_m2": 15.5, "asymmetry": 0.37, "isotope": "33S", "quadrupole_coupling_size_MHz": 25.9, "highest_NQR_line_MHz": 13.3}}}, "structure": {"cell": {"a": 6.758, "b": 7.177, "c": 9.089, "alpha": 104.28, "beta": 99.49, "gamma": 92.64}, "sites": [["Cs", "2i", 0.2368, 0.1782, 0.4969], ["Ti", "2i", 0.0003, 0.778, 0.999], ["P", "2i", 0.212, 0.5944, 0.268], ["S", "2i", 0.0917, 0.452, 0.8332], ["S", "2i", 0.1519, 0.9678, 0.8706], ["S", "2i", 0.2611, 0.673, 0.4963], ["S", "2i", 0.321, 0.3382, 0.1718], ["S", "2i", 0.3229, 0.7992, 0.1716]], "relaxed_in": "r²SCAN+rVV10", "starting_structure": "a calculated one from the Open Quantum Materials Database"}, "ground_state": {"method": "r²SCAN+rVV10", "program": "dft", "energy_above_hull_meV_per_atom": 0, "magnetic_order": "none"}, "notes_on_the_results": {"notes": ["Where the asymmetry is near 1, Vzz's sign and axis say little."]}, "run_times": {"this_property": ["r²SCAN+rVV10 single point with electric field gradients (16 atoms, 96 k-points): 18 s on 16 vCPUs (Intel Xeon)."]}}